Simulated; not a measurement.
{"subject": "Diffusion of one Co adatom on Co(0001) with Zr in a quarter of its top layer", "series": ["Adatoms on Co(0001) with Zr in a quarter of its top layer, in which the adatom changes", "Co adatoms on Co(0001), with a solute in a quarter of its top layer, in which the solute changes"], "substrate": "The cell has Co₆₀Zr₄ and one adatom, in 10.06 × 10.06 Å at 60°, and is 22.0 Å high. It was cut from the hcp crystal (a = 2.516 Å in RPBE, and r²SCAN+rVV10's c/a of 1.626), with close-packed rows along x, and its lowest 32 atoms are held. The added element's arrangement is a chosen model, p(2×2), and wasn't compared with others, such as mixed, clustered or misfitted ones. In RPBE the slab's moments of over 0.3 μB are of both signs. The clean slab was relaxed in each semilocal method, also from one random shake, which found nothing lower by over 0.02 eV. No other reconstruction was tried, whatever the real face does.", "method": {"RPBE": "Plane-wave PAW in the DFT code, with a cutoff of 420 eV (the middle of a smooth one), 3 × 3 k-points centred on Γ, Gaussian smearing of 0.15 eV extrapolated to zero, and a dipole correction. Spin is collinear, with a free moment. Each site and saddle is converged to 0.03 eV/Å on DFT's own forces, and each saddle's DFT curvature along its path is negative or nearly zero, unless a doubt says otherwise. Forces had an SCF tolerance of 1e-6 eV an atom, which is looser than the default. Each energy had the default, and the program's search for lower electronic states. In a magnetic slab that search keeps the order of the slab's moments.", "r²SCAN+rVV10": "Converged in the same way at its own lattice constant (-2.1%), with a cutoff of 510 eV. RPBE's points didn't give its barriers, so it had a search of its own, from those paths.", "search": "The learned potential PET-OMat-S v1.0.0, corrected to this case's 26 RPBE points, proposed the structures. From 10 unlike places it found 2 sites and traced 1 path between sites, and 5 exchanges with one surface atom, of which DFT followed the lowest if it came within about 0.6 eV of the hops. Every energy here is DFT's, but which sites a saddle joins, and the stability of each point in other directions, rest on that corrected potential.", "left_out": "The energies have no zero-point or thermal part, and no spin–orbit coupling. The cell is neutral, and the surface has no defects but those named."}, "known_errors": ["No measurement on a strained, capped, alloyed or partly covered metal was compared. Against 87 measured barriers on flat faces, mostly of metals, r²SCAN+rVV10's median error is 26% (0.08 eV), more often too high than too low, which misses our mark of 20%. Between cases that share an adatom or a substrate and differ by over 0.1 eV, it has the right order in 169 of 186 pairs, with a mean error of 47% of the mean difference. The measurements have errors too, and those of different laboratories sometimes differ severalfold. On the 67 that all three have, the median errors are 25% in r²SCAN+rVV10, 26% in PBEsol and 19% in RPBE.", "Against 26 measured adsorption energies of metal atoms, nearly all on metals, r²SCAN+rVV10's median error is 26% (0.53 eV; always guessing the measured median gives 15%), and it binds too strongly in 21. That misses our mark of 10%.", "A harder search from other starts, begun on another potential, was made for 24 random cases of this sort. It changed none of 31 barriers by over 0.03 eV, and 2 more had a value in only one of the searches. Rearranged structures are only met by chance, and it met one over 0.1 eV below the usual search's lowest in 1 of those cases. In one its lowest site was 1.6 eV (20%) higher.", "In 15 random cases on flat metals, two more layers with a finer k-mesh and more vacuum changed barriers by a mean of 0.01 eV (2% of their mean size) and at most 0.03 eV, and adsorption energies by a mean of 0.04 eV (1% or less of their mean size) and at most 0.14 eV. In 1 case the larger cell gave no barrier. In one more the two cells' lowest sites were unlike structures, 2.8 eV apart.", "In 11 random cases on flat metals, a wider cell changed barriers by a mean of 0.01 eV (3% of their mean size) and at most 0.07 eV, and adsorption energies by a mean of 0.04 eV (1% of their mean size) and at most 0.11 eV. In one more the two cells' lowest sites were unlike structures, 1.1 eV apart."], "meanings": "An adsorption energy is from the clean slab and the free atom, and is negative where the atom binds. A barrier for hopping is the highest saddle on the lowest route that was found from the adatom's lowest site to a copy of it, less that site's energy. A structure counts as rearranged, and not as a site, if an atom of the slab has left its place, or if the adatom lies over 2 Å below where it would touch the slab from above (by covalent radii). In an exchange the adatom takes a surface atom's place, and that atom becomes the adatom. Its barrier also counts from the lowest site.", "energies_eV": {"barrier for hopping, in the easiest direction": {"RPBE": 0.976, "r²SCAN+rVV10": 0.941}, "barrier for exchange with a surface atom": {"RPBE": 1.216, "r²SCAN+rVV10": 1.493}, "adsorption energy": {"RPBE": -3.898, "r²SCAN+rVV10": -4.402}}, "rates_per_second": {"about": "At 25, 100, 250 and 400 °C, for crossing one copy of that saddle from the site that its barrier counts from, by transition-state theory with no tunnelling or recrossing. Every method takes RPBE's prefactors, which treat the adatom alone, on a held slab, as a quantum harmonic oscillator. The prefactors haven't been checked against measurements, and an error of 0.1 eV in a barrier changes a rate 49-fold at 25 °C and 5.6-fold at 400 °C.", "hopping, in the easiest direction": {"prefactor": "8.6e12, 8.5e12, 8.4e12, 8.4e12 (from vibrations of 3.8, 3.8 and 6.5 THz at the site, and 1.8 and 6.3 THz across the saddle)", "RPBE": "2.7e-4, 5.6e-1, 3.3e3, 4.1e5", "r²SCAN+rVV10": "1.1e-3, 1.7e0, 7.2e3, 7.5e5"}, "exchange with a surface atom": {"prefactor": "8.6e12, 8.5e12, 8.4e12, 8.4e12 (assumed to be that for hopping in the easiest direction, so these rates may be tenfold off or more)", "RPBE": "2.4e-8, 3.2e-4, 1.6e1, 6.6e3", "r²SCAN+rVV10": "5.0e-13, 5.8e-8, 3.5e-2, 5.5e1"}}, "routes_in_RPBE": {"barrier for hopping, in the easiest direction": "Routes of this height span the whole plane. On the corrected potential one of them has 2 moves, of 2.9 and 2.9 Å, and advances by (-2.5, -4.3) Å.", "barrier for exchange with a surface atom": "On the corrected potential the Co atom that is pushed out ends 2.9 Å from where the adatom was."}, "sites_and_saddles_in_RPBE": {"lowest site": {"place": "an hcp hollow (above an atom of the second layer)", "nearest_neighbours_A": "3 Co at 2.29, 3 Zr at 3.11", "height_over_the_clean_slab's_outermost_atom_A": 1.09, "most_displaced_atom_of_the_slab": "Co, by 0.08 Å", "adatom's_Bader_charge_e": -0.33, "adatom's_Hirshfeld_moment_muB_along_the_top_layer's": 1.99, "change_in_the_work_function_eV": 0.04, "atoms_around_the_adatom_A": "Co 0.00 0.00 0.00; Co 1.31 -0.76 -1.72; Co -1.31 -0.76 -1.72; Co 0.00 1.52 -1.72; Zr 0.00 -2.92 -1.09; Zr 2.53 1.46 -1.09; Zr -2.53 1.46 -1.09; Co 0.00 0.00 -3.71"}, "saddle of the hop": {"energy_over_the_lowest_site_eV": 0.976, "place": "the site atop an atom", "nearest_neighbours_A": "1 Co at 2.15, 1 Zr at 2.82, 1 Zr at 2.85", "height_over_the_clean_slab's_outermost_atom_A": 1.3, "most_displaced_atom_of_the_slab": "Co, by 0.18 Å", "adatom's_Bader_charge_e": -0.3, "adatom's_Hirshfeld_moment_muB_along_the_top_layer's": 1.89, "change_in_the_work_function_eV": 0.07, "adatom's_rough_share_of_the_motion_along_the_path": 0.91, "atoms_around_the_adatom_A": "Co 0.00 0.00 0.00; Co 0.00 -0.03 -2.15; Zr -1.27 2.18 -1.25; Zr 1.27 -2.22 -1.25; Co 1.24 2.14 -1.91; Co -2.50 -0.02 -1.90; Co 2.50 -0.03 -1.91; Co -1.25 -2.20 -1.90"}, "saddle of the exchange": {"energy_over_the_lowest_site_eV": 1.216, "nearest_neighbours_A": "1 Co at 2.28, 2 Co at 2.30, 2 Zr at 2.66", "height_over_the_clean_slab's_outermost_atom_A": 0.5, "most_displaced_atom_of_the_slab": "Co, by 2.21 Å, with its neighbours 1 Co at 2.28, 2 Co at 2.30, 2 Zr at 3.02, 1 Zr at 3.23 Å", "adatom's_Bader_charge_e": -0.35, "adatom's_Hirshfeld_moment_muB_along_the_top_layer's": 1.63, "change_in_the_work_function_eV": 0.32, "adatom's_rough_share_of_the_motion_along_the_path": 0.85, "atoms_around_the_adatom_A": "Co 0.00 0.00 0.00; Co -1.91 -1.11 0.57; Co 1.94 -0.44 -1.16; Co 0.59 1.90 -1.16; Zr -1.97 1.65 -0.65; Zr 0.44 -2.54 -0.65; Co 0.48 0.27 -3.00; Co -2.05 -2.65 -1.13; Co -3.32 -0.45 -1.13; Zr 3.05 1.76 -0.47; Co -1.99 0.28 -3.13; Co -0.75 -1.87 -3.13; Co 1.76 -1.87 -3.15; Co -0.74 2.46 -3.15; Co -0.76 3.93 -1.17; Co 3.03 -2.62 -1.17"}, "other site 1": {"energy_over_the_lowest_site_eV": 0.132, "place": "an fcc hollow (above no atom of the second layer)", "nearest_neighbours_A": "3 Co at 2.30, 3 Zr at 3.11", "height_over_the_clean_slab's_outermost_atom_A": 1.1, "most_displaced_atom_of_the_slab": "Co, by 0.10 Å", "adatom's_Bader_charge_e": -0.34, "adatom's_Hirshfeld_moment_muB_along_the_top_layer's": 2.02, "change_in_the_work_function_eV": 0.07, "atoms_around_the_adatom_A": "Co 0.00 0.00 0.00; Co -1.33 0.77 -1.71; Co 0.00 -1.53 -1.71; Co 1.33 0.77 -1.71; Zr 2.53 -1.46 -1.07; Zr -2.53 -1.46 -1.07; Zr 0.00 2.92 -1.07; Co -1.26 -0.73 -3.71; Co 1.26 -0.73 -3.71; Co 0.00 1.46 -3.71"}}, "in_the_other_searches": {"r²SCAN+rVV10": {"lowest site": {"place": "an fcc hollow (above no atom of the second layer)", "nearest_neighbours_A": "2 Co at 2.28, 1 Co at 2.29, 3 Zr at 2.95", "size_of_the_adatom's_moment_muB": 2.15}, "saddle of the easiest hop": {"place": "the site atop an atom", "nearest_neighbours_A": "1 Co at 2.17, 2 Zr at 2.77", "size_of_the_adatom's_moment_muB": 2.13}}}, "clean_surface": {"work_function_eV": {"RPBE": 3.35, "r²SCAN+rVV10": 3.14}, "top_layer's_d_band_centre_from_the_Fermi_level_eV": {"RPBE": {"Zr": 0.72}}, "largest_Hirshfeld_moment_of_an_atom_muB": {"RPBE": 1.79, "r²SCAN+rVV10": 1.86}}, "free_atom": {"moment_muB": {"RPBE": 3.0, "r²SCAN+rVV10": 3.0}}, "run_times": ["r²SCAN+rVV10 relaxation of a bulk metal in the DFT code (2 atoms): 14 s on 8 vCPUs (AMD EPYC).", "r²SCAN+rVV10 relaxation of a clean slab (64 atoms): 431 s on 16 vCPUs (AMD EPYC).", "RPBE relaxation of a bulk metal in the DFT code (2 atoms): 13 s on 8 vCPUs (AMD EPYC).", "RPBE relaxation of a clean slab, 2 runs (64 atoms): 62 to 319 s each on 16 vCPUs (Intel Xeon, Intel Xeon 6975P-C).", "search for sites and paths on the learned potential PET-OMat-S v1.0.0 (65 atoms): 157 s on 8 vCPUs (AMD EPYC).", "RPBE single points that steer the search in the DFT code, 7 runs (65 atoms): 79 to 219 s each on 16 vCPUs (AMD EPYC, Intel Xeon).", "search for sites and paths on the learned potential PET-OMat-S v1.0.0, corrected to the DFT points so far, 14 runs (65 atoms): 237 to 566 s each on 8 vCPUs (AMD EPYC, Intel Xeon).", "RPBE points that settle a minimum, and its search for lower states, in the DFT code, 2 runs (65 atoms): 269 to 311 s each on 16 vCPUs (Intel Xeon).", "RPBE points that settle a saddle, and its search for lower states, in the DFT code, 3 runs (65 atoms): 273 to 326 s each on 16 vCPUs (AMD EPYC).", "RPBE single point of a clean slab, with the search for lower states, in the DFT code (64 atoms): 145 s on 16 vCPUs (AMD EPYC 9R45).", "RPBE states of a free atom in the DFT code (1 atoms): 30 s on 8 vCPUs (AMD EPYC).", "RPBE single points for the adatom's vibrations in the DFT code, 2 runs (65 atoms): 369 to 453 s each on 16 vCPUs (AMD EPYC, Intel Xeon).", "r²SCAN+rVV10 single point of a clean slab, with the search for lower states, in the DFT code (64 atoms): 361 s on 16 vCPUs (AMD EPYC).", "r²SCAN+rVV10 states of a free atom in the DFT code (1 atoms): 152 s on 8 vCPUs (AMD EPYC).", "r²SCAN+rVV10 points that settle a minimum, and its search for lower states, in the DFT code, 2 runs (65 atoms): 859 to 908 s each on 16 vCPUs (AMD EPYC, Intel Xeon).", "r²SCAN+rVV10 points that settle a saddle, and its search for lower states, in the DFT code, 2 runs (65 atoms): 712 to 4,831 s each on 16 vCPUs (AMD EPYC, Intel Xeon).", "r²SCAN+rVV10 single points that steer the search in the DFT code, 2 runs (65 atoms): 145 to 281 s each on 16 vCPUs (AMD EPYC).", "r²SCAN+rVV10 points that settle a saddle, and its search for lower states, in the DFT code, 2 runs (65 atoms): 61 to 84 s each on one H100.", "r²SCAN+rVV10 single points that steer the search in the DFT code (65 atoms): 19 s on one H100."]}